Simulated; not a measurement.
{"formula": "Sb2Se", "space_group": "P-3m1", "property": "Bader charges", "method": {"name": "r²SCAN+rVV10, with Bader's analysis of the density", "program": "our DFT code", "known_error": "In our tests on over 100 crystals, our DFT code's and VASP's mean charges of an element differed by 0.01 e in the median, and by about 0.3 e at most, in perchlorates, where our DFT code's match a calculation with all the electrons."}, "notes": ["Sites are numbered by element in the order of the structure's list, and are given only where an element's atoms differ by 0.05 e or more.", "A Bader charge is not an oxidation state: in a salt it's usually smaller, and in an alloy it also counts how the atoms share the space.", "Our own script averages the atoms' charges, and gives any maximum of the density on a bond between two like atoms of a non-metal or metalloid to those atoms.", "Electrons between the atoms, as in an electride, count as an atom's unless the density has a maximum there.", "The values leave out spin–orbit coupling."], "caution": "The crystal's structure or ground state is in some doubt; see the notes after the results.", "values": {"mean_charges_e": {"Sb": 0.34, "Se": -0.68}, "charges_of_unlike_sites_e": {"Sb1": 0.1, "Sb2": 0.93, "Sb3": -0.01, "Se1": -0.75, "Se2": -0.65}, "mean_basin_volumes_Å3": {"Sb": 28.8, "Se": 29.5}}, "structure": {"cell": {"a": 4.173, "c": 17.314}, "sites": [["Sb", "2c", 0, 0, 0.3368], ["Sb", "2d", "1/3", "2/3", 0.1031], ["Sb", "2d", "1/3", "2/3", 0.4276], ["Se", "1a", 0, 0, 0], ["Se", "2d", "1/3", "2/3", 0.8112]], "relaxed_in": "r²SCAN+rVV10", "starting_structure": "a calculated one, made by putting other elements into a structure from the Materials Project or the Crystallography Open Database and relaxing it with the learned potential PET-OMat"}, "ground_state": {"method": "r²SCAN+rVV10", "program": "our DFT code", "energy_above_hull_meV_per_atom": 20, "magnetic_order": "none"}, "notes_on_the_results": {"notes": ["The remaining notes are on the crystal's structure and ground state.", "The ground state's bands, in r²SCAN+rVV10, touch or overlap only slightly, and that functional can close a real gap."]}, "run_times": {"this_property": ["Our DFT code, r²SCAN+rVV10 single point with Bader charges (9 atoms, 441 k-points): 12 s on 16 vCPUs (AMD EPYC)."]}}